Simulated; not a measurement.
{"formula": "CaPtAuSb2", "space_group": "P2_1/m", "property": "plasma frequency and Fermi velocity", "method": {"name": "r²SCAN", "program": "The DFT code and BoltzTraP2 26.3.1", "known_error": "In our tests on 28 metals, its plasma frequencies missed the measured ones by 13% in the median and were mostly too high, most of all in the magnets Fe and FeSn, at 1.7 and 2.6 times the measured."}, "notes": ["BoltzTraP2 interpolated the bands from 1782 irreducible k-points. The sums over the Fermi surface are at 300 K, without spin–orbit coupling. The plasma frequency is Drude's, unscreened. All electrons are taken to have one mean free path λ, which isn't calculated. Correlations that make electrons heavier are left out."], "values": {"plasma_frequency_eV": 3.46, "rms_fermi_velocity_1e5_m_per_s": 6.58, "resistivity_times_mean_free_path_1e-16_ohm_m2": 28.8, "lowest_plasma_frequency_eV": 2.5, "highest_plasma_frequency_eV": 4.46, "resistivity_times_mean_free_path_along_best_axis_1e-16_ohm_m2": 18.4, "resistivity_times_mean_free_path_along_worst_axis_1e-16_ohm_m2": 55.4}, "structure": {"cell": {"a": 4.83, "b": 4.564, "c": 10.752, "beta": 90.99}, "sites": [["Ca", "2e", 0.1939, 0.25, 0.2459], ["Pt", "2e", 0.2503, 0.25, 0.6212], ["Au", "2e", 0.8157, 0.25, -0.0013], ["Sb", "2e", 0.3189, 0.25, 0.862], ["Sb", "2e", 0.7485, 0.25, 0.5086]], "relaxed_in": "r²SCAN", "starting_structure": "a calculated one from the Open Quantum Materials Database"}, "ground_state": {"method": "r²SCAN", "program": "dft", "energy_above_hull_meV_per_atom": 110, "magnetic_order": "none"}, "notes_on_the_results": {"notes": ["The plasma frequency is 4.46 eV along b, 3.14 at 2° from the normal to the bc plane and 2.50 at 2° from c, with a root mean square of 3.46. On their own k-mesh, these sums have 0.25 states per eV and atom at the Fermi level.", "The resistivity times λ is 18.4 × 10⁻¹⁶ Ω m² along b, 31.6 along a and 55.4 along c, with a harmonic mean of 28.8."]}, "run_times": {"this_property": ["r²SCAN single point with band energies, 8 runs (10 atoms, 196 k-points): from 21 s (bands at 88 k-points) to 52 s (bands at 320 k-points) on 16 vCPUs (Intel Xeon), summing to 5.0 min.", "BoltzTraP2, band interpolation and Boltzmann transport, 4 runs (10 atoms, 6 bands): from 4 s (88 irreducible k-points) to 14 s (1,782 irreducible k-points) on 4 vCPUs (AMD EPYC), summing to 29 s.", "Together these used 83 vCPU-minutes."]}}